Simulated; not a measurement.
{"formula": "FePO4", "space_group": "Cmcm", "property": "relaxed structure and formation energy", "method": {"name": "r²SCAN+U (U = 2.5 eV on Fe)", "program": "dft", "known_error": "On oxides and halides with a U in our tests, it missed measured formation enthalpies by 0.03 eV per atom and volumes by 1% on average. Its competing phases and elements may have used one too. Put on one zero, their energies agreed within 0.13 meV per atom in nine of ten, but about one magnetic run in fifty ended in another state."}, "notes": ["A learned potential took the relaxation's first steps, and DFT finished it. No distortion of lower symmetry was looked for, except any that an order of spins or orbitals brings, so the crystal may be unstable against one.", "The hull is built from a list of measured and predicted phases of these elements, in the same method. Most of those were relaxed by a learned potential and then loosely by DFT, which in a few left the potential's cell as it was.", "The energies of the metals with a U, and of O₂, F₂ and Cl₂, each have a shift that is fitted to measured formation enthalpies.", "A label such as O1 counts that element's sites, in the structure's order.", "The formation energy is relative to Fe's fitted energy, black P (measured enthalpies usually start from red P or else from white P, which lies higher) and O₂'s fitted energy.", "In our tests on oxides, the gap in r²SCAN with a U missed measured ones by 0.5 eV on average, and was about as often too wide as too narrow.", "r²SCAN+U can choose the wrong magnetic order, or give one to a crystal that really has none."], "caution": "Some of these results are doubtful; see the notes after them.", "structure": {"cell": {"a": 5.233, "b": 7.805, "c": 6.363}, "sites": [["Fe", "4a", 0, 0, 0], ["P", "4c", 0, 0.3491, 0.25], ["O", "8f", 0, 0.2423, 0.0511], ["O", "8g", 0.2432, 0.4659, 0.25]], "relaxed_in": "r²SCAN+U (U = 2.5 eV on Fe)", "before_relaxation": {"source": "a calculated one from the Materials Project", "space_group": "Cmcm", "cell": {"a": 5.275, "b": 7.927, "c": 6.45}, "sites": [["Fe", "4a", 0, 0, 0], ["P", "4c", 0, 0.3465, 0.25], ["O", "8f", 0, 0.24, 0.0527], ["O", "8g", 0.2427, 0.4631, 0.25]]}}, "values": {"formation_energy_eV_per_atom": -2.193, "energy_above_hull_meV_per_atom": 0, "band_gap_eV": 2.32, "gap_is_direct": true, "least_direct_gap_eV": 2.32, "density_g_per_cm3": 3.85, "volume_Å3_per_atom": 10.83, "magnetic_order": "antiferromagnetic", "kind_of_order_is_decided_in_this_method": true, "net_moment_μB_per_formula_unit": 0.0, "dimensions_of_bonding": 3, "is_polar": false, "nearest_neighbours_Å": {"P–O": 1.52, "Fe–O": 1.92}, "neighbours": {"Fe": "6 O (2 at 1.92 and 4 at 2.10 Å) [FeO₆ octahedron, angles 80 to 100°]", "P": "4 O (2 at 1.52 and 2 at 1.57 Å)", "O1": "1 P at 1.52 Å and 1 Fe at 1.92 Å (P–O–Fe 133°)", "O2": "1 P at 1.57 Å and 2 Fe at 2.10 Å"}, "shortest_distances_of_other_pairs_Å": {"Fe–Fe": 3.18}, "lowest_mixture_of_other_formulas": [{"formula": "Fe4(P2O7)3", "space_group": "P2_1/c", "share_of_atoms": 0.646, "formation_energy_eV_per_atom": -2.243, "structure_is_from": "the Materials Project"}, {"formula": "Fe4O3(PO4)2", "space_group": "P-1", "share_of_atoms": 0.354, "formation_energy_eV_per_atom": -2.043, "structure_is_by_analogy": true}], "energy_above_that_mixture_meV_per_atom": -21}, "measured": ["The measured Néel temperature is 56.5 K, by SQUID magnetometry, on a powder (Bull et al., 2021).", "The measured bulk modulus is 104 ± 4 GPa, at room temperature, by neutron diffraction under pressure, on a powder (Bull et al., Materials Advances, 2021).", "Measured: density 3.84 g/cm³ (FePO4-II (high-pressure phase)).", "Measured: density 3.86 g/cm³ (ε, orthorhombic, CrVO4 type, 298 K, average of several determinations, X-ray crystal structure).", "Measured: density 3.86 g/cm³ (ε, average of three determinations, metastable high-pressure phase, crystal structure).", "Measured on FePO4 (heterosite, Pnma): formation enthalpy -299.6 kcal/mol.", "Measured on FePO4 (phase not stated): formation enthalpy -1297 kJ/mol.", "Measured on FePO4 (heterosite, Pnma): formation enthalpy -299.6 kcal/mol, or -2.165 eV/atom.", "Measured on FePO4 (P3121): volume 13.62 Å³/atom (173 K, diffraction).", "Measured on FePO4 (P3121): volume 13.73 Å³/atom (diffraction).", "Measured on FePO4 (P3121): volume 13.94 Å³/atom (diffraction)."], "notes_on_the_results": {"notes": ["Through its 6 O, Fe shares edges with 2 Fe, and corners with 6 P. Through its 4 O, P shares corners with 6 Fe.", "Another structure of this formula, one from the Materials Project in space group P-1, lies 4 meV per atom below the crystal, which counts as a tie, and its volume is about 20% larger.", "Another structure of this formula, a measured one (COD 1518115) in space group P3_121, lies 13 meV per atom above the crystal.", "The relaxed crystal is itself among the listed phases, one from the Materials Project, and the Materials Project or the COD lists a sample in its space group.", "In rougher runs, whose k-points may differ, another magnetic order lies only 2.6 meV per Fe above the one that is given, and has a gap in r²SCAN+U that is about 0.3 eV narrower.", "Occupations of the d shells' natural orbitals, out of 1 for each spin, with U = 2.5 eV on Fe: Fe, majority 1.00 × 3, 0.99 × 2 and minority 0.25, 0.20, 0.13, 0.09, 0.05.", "The band gap is direct, at the zone-boundary point k = (0, 1, 0). Here k is in the reciprocal axes of the conventional cell."]}, "run_times": {"relaxation_and_ground_state": ["r²SCAN+U single point, 14 runs: from 3 s (12 atoms, 72 k-points, light settings) to 24 s (24 atoms, 42 k-points, spin-polarised, light settings) on 4 vCPUs, summing to 2.6 min.", "r²SCAN+U single point, 4 runs (spin-polarised): from 10 s (24 atoms, 64 k-points, light settings) to 13 s (12 atoms, 320 k-points) on 16 vCPUs (AMD EPYC), summing to 48 s.", "r²SCAN+U relaxation, 2 runs (12 atoms, 72 k-points, spin-polarised, 6 steps): 5 to 7 s each on 16 vCPUs (AMD EPYC).", "r²SCAN+U single point with band energies, 2 runs (12 atoms, 320 k-points, spin-polarised): 11 s (bands at 5 k-points) and 13 s (bands at 112 k-points) on 16 vCPUs (AMD EPYC).", "Together these used 33 vCPU-minutes."]}}